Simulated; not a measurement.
{"formula": "K2Ni(SO4)2·6H2O", "space_group": "P2_1/c", "property": "refractive index and optical absorption", "method": {"name": "r²SCAN+U by independent particles, moved to HSE06's gap, without excitons, local fields, phonons or spin–orbit coupling", "program": "dft", "known_error": "We have no test on magnets, and in our tests on 54 other crystals with direct gaps over 1.2 eV, it missed the refractive index measured below the gap by 3% on average."}, "notes": ["In a magnet one shift for all transitions is crude, and those within an ion's own shell, which colour many such crystals, are missing.", "The onsets share the error of HSE06's gap. In our tests on 44 magnetic insulators of 3d metals, HSE06 missed the measured gap, mostly an edge of absorption, by 0.7 eV on average, and was usually too wide.", "The remaining notes are on the crystal's structure and ground state.", "In our tests on oxides of divalent Mn or Ni, the gap in r²SCAN with a U was mostly too narrow, by up to 1.8 eV.", "r²SCAN+U can choose the wrong magnetic order, or give one to a crystal that really has none."], "caution": "Some of these results are doubtful; see the notes after them.", "structure": {"cell": {"a": 6.132, "b": 12.101, "c": 8.921, "beta": 104.71}, "sites": [["K", "4e", 0.3449, 0.1569, 0.6357], ["Ni", "2a", 0, 0, 0], ["H", "4e", 0.0014, 0.6894, 0.6398], ["H", "4e", 0.0727, 0.5992, 0.7691], ["H", "4e", 0.0885, 0.123, 0.2518], ["H", "4e", 0.3181, 0.0862, 0.2174], ["H", "4e", 0.3292, 0.6448, 0.5278], ["H", "4e", 0.3408, 0.5571, 0.4012], ["S", "4e", 0.2768, 0.633, 0.0874], ["O", "4e", 0.035, 0.1145, 0.8317], ["O", "4e", 0.0537, 0.6712, 0.1047], ["O", "4e", 0.1644, 0.1118, 0.1687], ["O", "4e", 0.2496, 0.5713, 0.9411], ["O", "4e", 0.3016, 0.5664, 0.5005], ["O", "4e", 0.3846, 0.5593, 0.2185], ["O", "4e", 0.4266, 0.7298, 0.0894]], "relaxed_in": "r²SCAN+U (U = 2.4 eV on Ni)", "starting_structure": "a calculated one from the Materials Project"}, "values": {"refractive_index_at_long_wavelengths": 1.51, "electronic_permittivity": 2.28, "refractive_index_at_589_nm": 1.52, "refractive_index_at_589_nm_by_polarisation": {"nearly perpendicular to the bc plane": 1.51, "along b": 1.52, "at 3° from c": 1.53}, "birefringence_at_long_wavelengths": 0.013, "birefringence_at_589_nm": 0.013, "abbe_number": 83, "onset_of_direct_absorption_at_1_per_μm_eV": 6.73, "onset_above_band_gap_eV": 0.43, "onset_of_direct_absorption_at_10_per_μm_eV": 8.92, "direct_absorption_at_589_nm_per_μm": 0, "efficiency_of_an_ideal_solar_cell_0.5_μm_thick_by_direct_absorption_percent": 0.0}, "measured": ["Measured: refractive index 1.5022 (single crystal, at 671 nm, greatest principal value).", "Measured: refractive index 1.492 (monoclinic, at 589 nm, middle principal value).", "Measured: refractive index 1.484 (monoclinic, at 589 nm, least principal value).", "Measured: refractive index 1.4916 (at 589 nm, middle principal value).", "Measured: size of the birefringence 0.0215 (monoclinic Tutton's salt, single crystal, at 589 nm)."], "ground_state": {"method": "r²SCAN+U", "program": "dft", "energy_above_hull_meV_per_atom": 0, "magnetic_order": "ferromagnetic", "kind_of_order_is_decided_in_this_method": false}, "notes_on_the_results": {"notes": ["Every transition is moved up by 1.23 eV, which makes the least direct gap 6.47 eV, as in HSE06. The band gap in HSE06 is 6.31 eV, and without a phonon or the flip of a spin nothing is absorbed between the two.", "The transition across r²SCAN+U's least direct gap, at Γ, is forbidden or nearly so: its Kane energy 2|p|²/m is under 0.01 eV. The first transition at that point whose mean Kane energy is 1 eV or more lies 1.64 eV higher.", "Some polarisation reaches 1 per μm at 6.59 eV, but from 7.01 to 7.35 eV none does, and only at 7.55 eV do they all. The first polarisation lies nearly perpendicular to the ab plane and the last at 13° from a, 71° apart. In between, the strongest absorption falls back to 0.08 per μm, at 7.14 eV.", "Up to 13 eV, the mean ε₂, smoothed by 0.1 eV, has a peak of 2.3 at 10.7 eV.", "A weaker band lies below the main absorption, and the onset at 1 per μm may be either's.", "The remaining notes are on the crystal's structure and ground state.", "The magnetic order is undecided, since the lowest states are too close to rank with confidence."]}, "run_times": {"this_property": ["HSE06 single point with band energies (62 atoms, 12 k-points, bands at 7 k-points, spin-polarised): 66 s on 32 vCPUs (AMD EPYC).", "r²SCAN+U single point with independent-particle optics (62 atoms, 72 k-points, 309 bands, k·p interpolation between the k-points, spin-polarised): 2.8 min on 16 vCPUs (AMD EPYC).", "r²SCAN+U single point with independent-particle optics (62 atoms, 72 k-points, 1 k-point for the optics, 112 empty bands, spin-polarised): 2.4 min on 16 vCPUs (AMD EPYC).", "Together these used 2.0 vCPU-hours."]}}